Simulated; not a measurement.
{"formula": "TlAg2RuCl6", "space_group": "R-3", "property": "magnetic ground state among collinear orders", "method": {"name": "r²SCAN+rVV10", "program": "dft", "known_error": "On insulators without a U in our tests, it told rightly whether a magnet has a net moment or is an antiferromagnet in 124 of 135, missed measured ordered moments by 0.4 μB on average, and gave an order to 9 of 22 that really have none. Its competing phases and elements may have used any of our builds. Put on one zero, their energies agreed within 0.13 meV per atom in nine of ten, but about one magnetic run in fifty ended in another state."}, "notes": ["The moments are spins alone, and a site's is that within a sphere whose radius is about 0.4 of its atom's shortest bond. That holds only a third to three quarters of a 4d or 5d ion's spin.", "The values with spin–orbit coupling rest on a further run, with no atom moved and the spins started along c. All the others leave it out.", "Without a U, the gap in r²SCAN+rVV10 of a compound with moments on an open d shell can be several times too narrow.", "The magnetic orders were compared without spin–orbit coupling, which is strong on Ru, and can change which is lowest.", "The nearest spins form triangles, whose three spins can't all be opposed. So a non-collinear order, which this search leaves out, may be lower."], "caution": "Some of these results are doubtful; see the notes after them.", "values": {"magnetic_order": "antiferromagnetic", "kind_of_order_is_decided_in_this_method": true, "net_moment_μB_per_formula_unit": 0.0, "site_moments_μB": {"Ru": [0.71, -0.71]}, "with_spin_orbit": {"sizes_of_spin_moments_μB": {"Ru": 0.7}}, "without_it_on_the_same_k_points": {"sizes_of_spin_moments_μB": {"Ru": 0.71}}, "list_of_orders": [{"order": "the ground state's order (spins opposed in 2/3 of the Ru–Ru pairs at 6.68 Å and 1/3 at 7.71 Å)", "energy_meV_per_magnetic_atom": -2.3}, {"order": "spins opposed in 2/3 of the Ru–Ru pairs at 6.68 Å and 2/3 at 7.71 Å", "energy_meV_per_magnetic_atom": -2.3}, {"order": "parallel spins", "energy_meV_per_magnetic_atom": 0}, {"order": "spins opposed in none of the Ru–Ru pairs at 6.68 Å and all at 7.71 Å", "energy_meV_per_magnetic_atom": 0.0}]}, "structure": {"cell": {"a": 6.676, "c": 20.03}, "sites": [["Tl", "3a", 0, 0, 0], ["Ag", "6c", 0, 0, 0.1615], ["Ru", "3b", 0, 0, 0.5], ["Cl", "18f", -0.0219, 0.2789, 0.5679]], "relaxed_in": "r²SCAN+rVV10", "starting_structure": "a calculated one from the Alexandria database"}, "ground_state": {"method": "r²SCAN+rVV10", "program": "dft", "energy_above_hull_meV_per_atom": 60}, "notes_on_the_results": {"notes": ["By their coarse meshes of k-points, the list's energies can be several meV off.", "Spins are opposed in 2/3 of the Ru–Ru pairs at 6.68 Å and in 1/3 at 7.71 Å. The spins form alternating (101) layers, 5.6 Å apart. With its spins parallel, the net moment is 1.00 μB per formula unit, which counts the spin outside the spheres too.", "This is the lowest state found from five collinear starts. The list's distances and energies, per Ru, are from rougher runs with fewer k-points, on the structure relaxed from parallel spins. With the full k-points, and relaxed only where that promised a gain, this state lies 2.3 meV per Ru below parallel spins. Relaxing this order promised next to no gain, so its structure is the one to which the parallel start relaxed. The list leaves out the state without moments, which lies at +217."]}}